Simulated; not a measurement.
{"formula": "Zn4GaAl", "space_group": "F-43m", "property": "electric field gradients and quadrupole couplings", "method": {"name": "r²SCAN", "program": "dft", "known_error": "In our tests on 74 crystals, 83 quadrupole couplings of various elements lay typically 10% from the measured ones, and within 25% four times in five, though small ones can be far off."}, "notes": ["The gradients are for atoms at rest. Vzz is the tensor's principal value of largest size. A coupling is the size of eQVzz/h, for the isotope's tabulated quadrupole moment Q (Stone, IAEA, INDC(NDS)-0833, 2021)."], "values": {"sites": {"Zn": {"Vzz_1e21_V_per_m2": -2.92, "asymmetry": 0.0, "Vzz_axis": "along ⟨111⟩", "isotope": "67Zn", "quadrupole_coupling_size_MHz": 8.62, "highest_NQR_line_MHz": 2.58}, "Ga": {"Vzz_1e21_V_per_m2": 0.0}, "Al": {"Vzz_1e21_V_per_m2": 0.0}}}, "structure": {"cell": {"a": 7.214}, "sites": [["Zn", "16e", 0.6249, 0.6249, 0.6249], ["Ga", "4a", 0, 0, 0], ["Al", "4c", 0.25, 0.25, 0.25]], "relaxed_in": "r²SCAN", "starting_structure": "a calculated one from the Alexandria database"}, "ground_state": {"method": "r²SCAN", "program": "dft", "energy_above_hull_meV_per_atom": 140, "magnetic_order": "none"}, "notes_on_the_results": {"notes": ["Among the atoms of Zn, Vzz lies along 4 different directions."]}, "run_times": {"this_property": ["r²SCAN single point with electric field gradients, 2 runs (6 atoms): 22 s (2,000 k-points) and 27 s (16×16×16 k-mesh) on 4 vCPUs (Intel Xeon)."]}}